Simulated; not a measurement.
{"fragment": "AlH3Cl", "formula": "AlH3Cl", "face": "Ir(111)", "about": "Part of a network of reactions for the thermal atomic layer deposition of Ir on itself. The slab was cut from the crystal at rev-vdW-DF2's lattice (a = 3.859 Å), and is 11.1 Å thick, with its lowest 67% of atoms held. In rev-vdW-DF2's tests of this slab with Cl, CO and an adatom, a finer k-mesh than the energies' moved an energy of adsorption by up to 0.02 eV (1.0%), a wider cell (where the site was the same) by 0.05 eV (2.3%), and more held layers by 0.06 eV (2.9%), where the percentages are of those energies' mean size.", "method": "Plane-wave PAW DFT. rev-vdW-DF2 made the structures and vibrations, from starts that learned potentials proposed, and r²SCAN+rVV10, optB88-vdW and RPBE are single points on those structures. optB88-vdW is close kin to rev-vdW-DF2, so their agreement shows little, and RPBE has no dispersion, so it binds large fragments too weakly. A star marks what is adsorbed. Each fragment is alone in its cell on a clean face, where a film that grows is crowded and rough. Energies are electronic, with no zero-point energy unless they say so. The slab is Ir96, with its lowest 64 atoms held, in a cell of 1.03 nm² by 27.5 Å, with a dipole correction. Its k-mesh is 2×2 shifted for structures and 3×3 shifted for energies, which are extrapolated from a Gaussian smearing of 0.2 eV. Each energy had a search for lower electronic states. rev-vdW-DF2's also tested for a magnet, and the other methods have spin only where it found one. Free molecules and solids were relaxed in rev-vdW-DF2 too, in cells and meshes of their own, and each method has one cutoff for them and the slab. Atoms count as bonded within 1.22 times the sum of their covalent radii plus 0.1 Å, and hollows of different stacking aren't told apart. Wavenumbers are with the slab held still, so by the reduced mass the stretch of a bond to one of its atoms is too low, by up to about half where that atom is much the lighter.", "search": "The learned potential PET-MAD relaxed 40 starts, which were made by docking it at random sites. It then tried 16 changes to the lowest. Another learned potential relaxed 96 more starts. DFT relaxed 3 of the proposed structures.", "known_errors": ["Against 9 binding energies of H, O and small molecules on Ru, Rh and Ir, derived from measurements, the mean absolute error was 0.33 eV (29% of the mean size) in rev-vdW-DF2, 0.49 (43%) in r²SCAN+rVV10, 0.33 (29%) in optB88-vdW and 0.29 (25%) in RPBE. In rev-vdW-DF2, all of them were too strong. RPBE's error is mostly that of NH₃ and two alkanes, which it binds too weakly or not at all. In rev-vdW-DF2, 7 differences between them of over 0.2 eV (0.61 on average) were 25% off, and 100% had the right sign. So rev-vdW-DF2 missed our pass mark (0.2 eV and 25%, with differences under 50% off and 85% right in sign). Trends between faces are barely tested. No measured case had a halogen, a precursor or a large ligand, or was on Mo or a compound.", "In all 26 whole reactions that were checked against tabulated enthalpies (of metal halides, carbonyls and RuO₄), all four methods put the way from the gaseous precursor to the film too far uphill, by a mean 1.6 to 1.9 eV a molecule (47% to 57% of the mean size). Their spread doesn't show this error, and how it's shared among the steps is unknown.", "A random 75 early fragments were searched again, about three times as hard and from another seed. In rev-vdW-DF2 that found a state over 0.1 eV lower (3% of a mean formation energy) in 6 of them, by at most 0.8 eV. The larger ones among them had had about 50 to 65 starts on PET-MAD, where later ones have 112."], "first_starts_that_became_something_else_on_PET-MAD": {"AlCl* + 3 H*": 20, "AlH2Cl* + H*": 9, "AlHCl* + 2 H*": 5, "AlH* + Cl* + 2 H*": 2, "others": 1}, "formation_energy_eV": {"reaction": "Al(solid) + HCl(g) + H2(g) → AlH3Cl*", "rev-vdW-DF2": -4.83, "r²SCAN+rVV10": -5.56, "optB88-vdW": -4.84, "RPBE": -4.07, "range": "1.49 eV, 31% of their mean size (0.73 eV without RPBE)", "signs": "agree"}, "in_rev-vdW-DF2": {"bonded": "Al to 3 Ir; H to 1 Ir (×3)", "bonds_to_the_slab_Å": {"Al1–Ir(s)": [2.47, 2.48, 2.48], "H3–Ir(s)": [1.63], "H4–Ir(s)": [1.63], "H5–Ir(s)": [1.63]}, "own_bonds_Å": {"Al1–Cl2": 2.09}, "bader_charge_e": 0.91, "bader_charges_e": {"Al1": 2.25, "Cl2": -0.78, "H3": -0.18, "H4": -0.19, "H5": -0.18}, "work_function_eV": {"clean": 5.75, "with_it": 5.72}, "d_band_centre_of_the_bonded_atoms_when_clean_eV": -2.13, "largest_move_of_a_slab_atom_Å": 0.16, "wavenumbers_cm-1": "59 60 208 211 215 356 364 379 585 625 642 648 1990 1993 2000", "poses_and_their_eV_above_it_on_the_structures_mesh": [["Al to 3 Ir; H to 1 Ir (×3)", 0.0], ["Al to 3 Ir; H to 1 Ir (×3)", 0.08], ["Al to 3 Ir; Cl to 1 Ir; H to 1 Ir (×2)", 1.03]], "structure_Å": "Al1 0.00 0.00 1.96; Cl2 0.00 0.01 4.05; H3 -0.01 2.02 1.71; H4 -1.75 -1.00 1.71; H5 1.75 -1.01 1.71; Ir(s) -1.45 -0.82 0.12; Ir(s) 1.44 -0.83 0.13; Ir(s) -0.01 1.66 0.12"}, "notes_on_the_results": {"doubts": ["It is 1.03 eV higher in rev-vdW-DF2 in the lowest pose found with no bond past the usual limit."]}, "run_times": ["a search for a fragment's poses with the learned potential PET-MAD (101 atoms): 264 s on 16 vCPUs (Intel Xeon).", "relaxations with a learned potential, and not DFT (101 atoms): 17 s on one shared H100.", "rev-vdW-DF2 relaxation of a slab, 4 runs (96 to 101 atoms): 58 to 134 s each on 16 vCPUs (AMD EPYC).", "rev-vdW-DF2 single point on a slab, with a search for lower electronic states, 3 runs (96 to 101 atoms): 30 to 457 s each on 16 vCPUs (AMD EPYC).", "r²SCAN+rVV10 single point on a slab, with a search for lower electronic states, 2 runs (96 to 101 atoms): 206 to 593 s each on 16 vCPUs (AMD EPYC, Intel Xeon).", "optB88-vdW single point on a slab, with a search for lower electronic states, 2 runs (96 to 101 atoms): 52 to 79 s each on 16 vCPUs (AMD EPYC).", "RPBE single point on a slab, with a search for lower electronic states, 2 runs (96 to 101 atoms): 39 to 58 s each on 16 vCPUs (AMD EPYC).", "rev-vdW-DF2 force constants of an adsorbate by finite differences in the DFT code (101 atoms): 1,990 s on 16 vCPUs (Intel Xeon)."]}